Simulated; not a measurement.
{"material": "amorphous Al₀.₉B₀.₁O₁.₂₉N₀.₁₄ on GaN", "family": "amorphous insulators on GaN and silicon carbide", "design": {"channel": "GaN", "host": "Al", "guest": "B", "share": 0.1, "nitrogen": 0.1}, "what": "one cell of amorphous Al₀.₉B₀.₁O₁.₂₉N₀.₁₄", "formula": "Al46B5N7O66", "method": "Quenched from the melt with the learned potential PET-MAD, which also gave the vibrations, and relaxed with its cell in r²SCAN (our DFT code). The gap with vibrations is from one snapshot, so its difference from the gap at rest is noisy. A gap is at Γ. It passes over one filled level for every 20 anions, and up to as many empty ones that are spread over fewer than ten atoms. The optical permittivity is from r²SCAN in VASP.", "check_against_measurements": {"summary": "Barriers for holes were compared with 18 photoemission values from three groups, mostly of simple oxides on GaN. A change of insulator within one group's values was 0.63 eV off, against 1.03 eV for predicting no change, but among the metal oxides alone it was hardly better than predicting no change. Barriers for electrons failed the same check (1.6 eV off, no better than no change), and oxynitrides, the interface's own dipole and the other properties are unchecked.", "properties": {"barrier for holes": {"bar": "missed, with an error in a change of 0.63 eV, where 0.5 was allowed and predicting no change gives 1.03", "least_change_taken_as_resolved": "0.65 eV"}}, "failed": {"barrier for electrons": "an error in a change of 1.63 eV, against a bar of 0.50 and 1.60 for predicting no change"}}, "known_limit": "Against 12 measured cases on GaN and SiC, ten of this method's conduction edges were within about 0.8 eV, as often high as low. MgO's was about 3 eV too low, and that of an oxide of Al and Ti 1.5 eV too high. So a change in the barrier for electrons between insulators was no better than predicting none.", "caveats": ["By our own rule, a cell is partly crystallised if its cations' strongest Bragg peak is over half a perfect crystal's. Glassy ones have 0.15 to 0.4 of it, and some lie between.", "The hybrid's gaps of these glasses can miss those of real films by about 2 eV either way. Silica's is 9.9 eV against a measured 8.9 (Afanas'ev and Stesmans, 2000), and MgO's barriers on GaN are 2.3 eV for holes and 0.1 for electrons, against a measured 1.2 and 2.8 (Supardan and colleagues, 2019)."], "quench_ps": 13.8, "partly_crystallised": false, "gap_ev": {"r2scan": 4.121, "hse06": 5.221, "dielectric_dependent_pbe0": 7.139, "dielectric_dependent_pbe0_with_vibrations": 6.914}, "cations": {"Al": {"anions_around": 4.283, "median_bond_angstrom": 1.806}, "B": {"anions_around": 3.0, "median_bond_angstrom": 1.379}}, "largest_force_left_ev_angstrom": 0.05, "structure_from_learned_potential": {"lattice_angstrom": [[11.379, 0.0, 0.0], [0.0, 11.379, 0.0], [0.0, 0.0, 11.379]], "sites_fractional": [["O", 0.0172, 0.1897, 0.8918], ["O", 0.9244, 0.762, 0.626], ["Al", 0.2316, 0.4396, 0.2652], ["O", 0.7074, 0.9029, 0.0822], ["Al", 0.075, 0.6991, 0.6479], ["O", 0.1056, 0.8014, 0.2932], ["O", 0.5992, 0.9762, 0.8971], ["Al", 0.7072, 0.0534, 0.995], ["Al", 0.1611, 0.1922, 0.3445], ["O", 0.6637, 0.4499, 0.8712], ["O", 0.8494, 0.3698, 0.8832], ["O", 0.5148, 0.5006, 0.2637], ["Al", 0.306, 0.1416, 0.0008], ["Al", 0.1371, 0.7232, 0.8984], ["O", 0.325, 0.444, 0.3903], ["Al", 0.3389, 0.8617, 0.9729], ["O", 0.8995, 0.5775, 0.3626], ["B", 0.7839, 0.4754, 0.8754], ["O", 0.4015, 0.0987, 0.4718], ["Al", 0.5857, 0.699, 0.5498], ["O", 0.6822, 0.4344, 0.4303], ["O", 0.4413, 0.7564, 0.6244], ["O", 0.6552, 0.1054, 0.1458], ["Al", 0.6204, 0.8344, 0.9688], ["O", 0.82, 0.1644, 0.7411], ["O", 0.8333, 0.3415, 0.2575], ["Al", 0.7615, 0.4038, 0.563], ["O", 0.0415, 0.2072, 0.6401], ["N", 0.2939, 0.7621, 0.8592], ["N", 0.2606, 0.8584, 0.117], ["O", 0.0771, 0.433, 0.4697], ["Al", 0.409, 0.8318, 0.1801], ["Al", 0.0088, 0.2855, 0.4953], ["O", 0.5121, 0.5644, 0.5155], ["O", 0.8392, 0.0638, 0.2752], ["O", 0.1549, 0.6521, 0.043], ["Al", 0.7351, 0.2768, 0.8121], ["Al", 0.7933, 0.465, 0.3239], ["O", 0.4875, 0.1875, 0.8253], ["O", 0.2952, 0.4756, 0.1278], ["Al", 0.5554, 0.2197, 0.183], ["O", 0.589, 0.8739, 0.5627], ["Al", 0.3108, 0.8149, 0.714], ["B", 0.157, 0.1782, 0.6039], ["O", 0.4513, 0.3917, 0.9254], ["O", 0.0494, 0.4241, 0.0269], ["Al", 0.3204, 0.0233, 0.582], ["O", 0.9641, 0.9768, 0.7441], ["Al", 0.5316, 0.5431, 0.8963], ["O", 0.6009, 0.6925, 0.8918], ["Al", 0.4155, 0.5631, 0.1639], ["O", 0.2654, 0.4733, 0.8991], ["Al", 0.7331, 0.6918, 0.8141], ["Al", 0.8157, 0.6596, 0.5745], ["O", 0.2866, 0.4684, 0.6328], ["O", 0.5228, 0.2633, 0.3286], ["O", 0.6902, 0.6794, 0.6663], ["N", 0.0037, 0.1774, 0.3714], ["O", 0.4778, 0.3464, 0.5391], ["Al", 0.1971, 0.7119, 0.1849], ["Al", 0.1446, 0.8328, 0.4651], ["O", 0.0216, 0.9497, 0.1755], ["O", 0.1766, 0.8231, 0.6311], ["O", 0.2737, 0.272, 0.9299], ["O", 0.8716, 0.0231, 0.9673], ["Al", 0.5337, 0.2596, 0.9574], ["Al", 0.4735, 0.0389, 0.8267], ["O", 0.4417, 0.5476, 0.7628], ["N", 0.4169, 0.952, 0.6907], ["O", 0.8282, 0.5817, 0.8626], ["Al", 0.0504, 0.5687, 0.395], ["B", 0.4876, 0.8686, 0.6271], ["O", 0.5244, 0.5663, 0.0548], ["Al", 0.2317, 0.3972, 0.5059], ["Al", 0.1741, 0.5001, 0.025], ["Al", 0.9685, 0.1326, 0.7593], ["N", 0.8241, 0.0196, 0.5356], ["O", 0.0347, 0.8319, 0.9231], ["O", 0.3564, 0.6894, 0.2249], ["O", 0.1439, 0.5725, 0.2714], ["B", 0.0005, 0.85, 0.2409], ["O", 0.7333, 0.5728, 0.2206], ["O", 0.8929, 0.8026, 0.2592], ["Al", 0.9015, 0.2093, 0.2459], ["Al", 0.677, 0.9775, 0.4803], ["O", 0.8538, 0.2845, 0.5218], ["Al", 0.3517, 0.0042, 0.3573], ["Al", 0.1741, 0.9796, 0.1624], ["O", 0.9442, 0.2101, 0.0976], ["O", 0.4793, 0.8257, 0.0428], ["O", 0.4535, 0.9375, 0.275], ["Al", 0.7663, 0.1706, 0.5931], ["O", 0.6826, 0.2001, 0.9351], ["N", 0.1945, 0.2402, 0.5011], ["O", 0.6764, 0.9126, 0.3451], ["O", 0.6886, 0.3178, 0.6679], ["O", 0.0979, 0.6795, 0.4914], ["O", 0.854, 0.5174, 0.5954], ["O", 0.1625, 0.0869, 0.0512], ["O", 0.6069, 0.3422, 0.1013], ["Al", 0.6211, 0.4867, 0.1489], ["Al", 0.7175, 0.9801, 0.2179], ["Al", 0.2701, 0.5578, 0.7687], ["O", 0.2303, 0.0644, 0.2833], ["Al", 0.9101, 0.8994, 0.8777], ["O", 0.2773, 0.9196, 0.4645], ["O", 0.723, 0.6996, 0.4506], ["O", 0.2125, 0.0919, 0.6616], ["O", 0.0226, 0.9315, 0.4739], ["N", 0.1225, 0.6193, 0.7711], ["O", 0.1773, 0.3035, 0.2476], ["O", 0.3533, 0.0113, 0.926], ["Al", 0.4444, 0.4749, 0.6251], ["Al", 0.7989, 0.6928, 0.3114], ["O", 0.6299, 0.1264, 0.5201], ["B", 0.333, 0.3716, 0.9177], ["Al", 0.9665, 0.3142, 0.978], ["Al", 0.5133, 0.4377, 0.4047], ["Al", 0.9246, 0.0412, 0.4061], ["Al", 0.5089, 0.2094, 0.4725], ["Al", 0.0049, 0.0915, 0.0197], ["Al", 0.9302, 0.9195, 0.6043], ["O", 0.7773, 0.8277, 0.8609], ["O", 0.4416, 0.1871, 0.0746]]}, "structure_after_r2scan": {"lattice_angstrom": [[11.262, -0.321, -0.103], [-0.321, 11.415, -0.272], [-0.103, -0.272, 11.447]], "sites_fractional": [["O", 0.01, 0.2034, 0.8877], ["O", 0.9298, 0.7639, 0.6247], ["Al", 0.2273, 0.4378, 0.2596], ["O", 0.7129, 0.9097, 0.0776], ["Al", 0.0784, 0.7024, 0.648], ["O", 0.1133, 0.7932, 0.2964], ["O", 0.6052, 0.9769, 0.8952], ["Al", 0.7154, 0.0564, 0.0015], ["Al", 0.1617, 0.193, 0.3422], ["O", 0.6475, 0.4368, 0.885], ["O", 0.8345, 0.3638, 0.8738], ["O", 0.5096, 0.5067, 0.268], ["Al", 0.3062, 0.1437, 0.9994], ["Al", 0.1414, 0.7247, 0.8965], ["O", 0.3245, 0.4427, 0.3858], ["Al", 0.3456, 0.8737, 0.975], ["O", 0.8996, 0.5751, 0.3734], ["B", 0.77, 0.4641, 0.875], ["O", 0.399, 0.1074, 0.4801], ["Al", 0.5871, 0.7017, 0.5529], ["O", 0.6805, 0.4314, 0.4339], ["O", 0.4418, 0.7585, 0.6326], ["O", 0.648, 0.1045, 0.1519], ["Al", 0.6234, 0.8365, 0.9639], ["O", 0.8063, 0.151, 0.7344], ["O", 0.8318, 0.3327, 0.2665], ["Al", 0.7624, 0.3982, 0.565], ["O", 0.0389, 0.2017, 0.637], ["N", 0.299, 0.7695, 0.8618], ["N", 0.2642, 0.8668, 0.1166], ["O", 0.0771, 0.4309, 0.4622], ["Al", 0.4141, 0.8447, 0.1805], ["Al", 0.0106, 0.2812, 0.4931], ["O", 0.5086, 0.5664, 0.517], ["O", 0.833, 0.0582, 0.272], ["O", 0.1573, 0.6538, 0.0389], ["Al", 0.7059, 0.2491, 0.804], ["Al", 0.7919, 0.4582, 0.3285], ["O", 0.5341, 0.1968, 0.8191], ["O", 0.2902, 0.4795, 0.1251], ["Al", 0.5548, 0.22, 0.1861], ["O", 0.5887, 0.8722, 0.5578], ["Al", 0.3148, 0.8179, 0.7187], ["B", 0.1569, 0.1797, 0.6018], ["O", 0.4432, 0.39, 0.932], ["O", 0.0363, 0.43, 0.0288], ["Al", 0.3227, 0.024, 0.5851], ["O", 0.9628, 0.9798, 0.7423], ["Al", 0.5255, 0.5397, 0.9042], ["O", 0.598, 0.6882, 0.8967], ["Al", 0.414, 0.571, 0.1696], ["O", 0.2549, 0.463, 0.8944], ["Al", 0.7294, 0.6852, 0.818], ["Al", 0.815, 0.6562, 0.5793], ["O", 0.2849, 0.4714, 0.6282], ["O", 0.5171, 0.2667, 0.3298], ["O", 0.6891, 0.6786, 0.6694], ["N", 0.0037, 0.173, 0.3664], ["O", 0.4762, 0.3498, 0.5397], ["Al", 0.2004, 0.7156, 0.1831], ["Al", 0.1471, 0.831, 0.4657], ["O", 0.025, 0.9416, 0.1942], ["O", 0.1823, 0.8306, 0.634], ["O", 0.2692, 0.2602, 0.9188], ["O", 0.8804, 0.0231, 0.9649], ["Al", 0.5512, 0.2794, 0.9674], ["Al", 0.4879, 0.0469, 0.8271], ["O", 0.4389, 0.5423, 0.7694], ["N", 0.4247, 0.9592, 0.6895], ["O", 0.814, 0.5728, 0.8623], ["Al", 0.0531, 0.5653, 0.3938], ["B", 0.4898, 0.8718, 0.627], ["O", 0.5238, 0.5697, 0.0627], ["Al", 0.2303, 0.3995, 0.4997], ["Al", 0.1686, 0.5015, 0.0214], ["Al", 0.9593, 0.1355, 0.7552], ["N", 0.8272, 0.0137, 0.526], ["O", 0.0373, 0.8288, 0.9122], ["O", 0.3601, 0.7015, 0.2237], ["O", 0.1445, 0.5685, 0.2699], ["B", 0.0073, 0.8418, 0.2527], ["O", 0.7369, 0.5669, 0.2287], ["O", 0.8982, 0.7948, 0.2744], ["Al", 0.8986, 0.2041, 0.2452], ["Al", 0.6764, 0.9687, 0.4677], ["O", 0.8563, 0.2835, 0.5217], ["Al", 0.3509, 0.012, 0.3604], ["Al", 0.1721, 0.9822, 0.1601], ["O", 0.9401, 0.215, 0.0966], ["O", 0.4839, 0.8372, 0.0446], ["O", 0.458, 0.958, 0.2767], ["Al", 0.7688, 0.1652, 0.5829], ["O", 0.699, 0.2015, 0.9534], ["N", 0.19, 0.2438, 0.5016], ["O", 0.6716, 0.8936, 0.3339], ["O", 0.6868, 0.3059, 0.6602], ["O", 0.1036, 0.6787, 0.4932], ["O", 0.8527, 0.5186, 0.604], ["O", 0.1604, 0.0852, 0.0485], ["O", 0.6106, 0.3468, 0.1109], ["Al", 0.6157, 0.493, 0.1559], ["Al", 0.7043, 0.9779, 0.2168], ["Al", 0.2664, 0.5506, 0.7672], ["O", 0.2329, 0.0683, 0.2842], ["Al", 0.9151, 0.8993, 0.8734], ["O", 0.2824, 0.9187, 0.4618], ["O", 0.7251, 0.6995, 0.4582], ["O", 0.2159, 0.099, 0.6569], ["O", 0.0275, 0.9298, 0.4719], ["N", 0.1259, 0.6198, 0.7653], ["O", 0.1781, 0.2965, 0.2411], ["O", 0.3626, 0.0209, 0.9215], ["Al", 0.4442, 0.4784, 0.6261], ["Al", 0.8014, 0.6871, 0.3232], ["O", 0.6333, 0.1202, 0.5007], ["B", 0.3245, 0.3657, 0.9152], ["Al", 0.9448, 0.3188, 0.9763], ["Al", 0.5054, 0.4371, 0.4041], ["Al", 0.9274, 0.0319, 0.3961], ["Al", 0.5157, 0.2138, 0.4734], ["Al", 0.0092, 0.1105, 0.0094], ["Al", 0.9326, 0.9199, 0.5985], ["O", 0.7771, 0.8245, 0.8637], ["O", 0.4438, 0.1959, 0.0696]]}, "run_times": ["r²SCAN and HSE06 on the channel's crystal in our DFT code (4 atoms): 11 s on 16 vCPUs (Intel Xeon).", "melt, quench and vibrations of the glass with PET-MAD, 6 runs (124 atoms): 2,719 to 2,850 s each on 4 vCPUs (AMD EPYC).", "r²SCAN relaxation of the glass in our DFT code, 6 runs (124 atoms): 124 to 385 s each on 16 vCPUs (AMD EPYC, Intel Xeon).", "levels of the glass in our DFT code, once with HSE06 and twice with dielectric-dependent PBE0, 6 runs (124 atoms): 213 to 291 s each on 16 vCPUs (Intel Xeon).", "melt and quench of the insulator on the channel with PET-MAD, 10 runs (310 atoms): 1,317 to 3,810 s each on 16 vCPUs (AMD EPYC, Intel Xeon).", "r²SCAN relaxation of the stack in our DFT code, 10 runs (400 atoms): 269 to 1,374 s each on 16 vCPUs (AMD EPYC, Intel Xeon)."]}